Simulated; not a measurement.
{"formula": "KCaHoBr6", "space_group": "P-31c", "property": "electric field gradients and quadrupole couplings", "method": {"name": "r²SCAN+rVV10", "program": "our DFT code", "known_error": "In our tests on 74 crystals, 83 quadrupole couplings of various elements lay typically 10% from the measured ones, and within 25% four times in five, though small ones can be far off."}, "notes": ["The gradients are for atoms at rest. Vzz is the tensor's principal value of largest size. A coupling is the size of eQVzz/h, for the isotope's tabulated quadrupole moment Q (Stone, IAEA, INDC(NDS)-0833, 2021).", "Any hyperfine field from the 4f moments of Ho is left out.", "The remaining notes are on the crystal's structure and ground state.", "Ho is calculated as trivalent, with its 4f electrons held in the core, so their moment and levels are left out. Its PAW file is pslibrary's, regenerated with an added f projector that was set by agreement with VASP.", "The gap in r²SCAN+rVV10 is usually too narrow, but the 4f levels that are left out, above all Pr's and Tb's, can really lie inside a wide gap, and make the real one narrower still."], "structure": {"cell": {"a": 7.321, "c": 13.61}, "sites": [["K", "2b", 0, 0, 0], ["Ca", "2c", "1/3", "2/3", 0.25], ["Ho", "2d", "2/3", "1/3", 0.25], ["Br", "12i", 0.0106, 0.373, 0.6316]], "relaxed_in": "r²SCAN+rVV10", "starting_structure": "a calculated one from the Alexandria database"}, "values": {"sites": {"K": {"Vzz_1e21_V_per_m2": 0.034, "asymmetry": 0.0, "isotope": "39K", "quadrupole_coupling_size_MHz": 0.05, "highest_NQR_line_MHz": 0.025}, "Ca": {"Vzz_1e21_V_per_m2": 0.23, "asymmetry": 0.0, "isotope": "43Ca", "quadrupole_coupling_size_MHz": 0.224, "highest_NQR_line_MHz": 0.048}, "Ho": {"Vzz_1e21_V_per_m2": null}, "Br": {"Vzz_1e21_V_per_m2": -7.96, "asymmetry": 0.73, "Vzz_axis": "at 86° to its shortest bond (to Ho)", "isotope": "79Br", "quadrupole_coupling_size_MHz": 59.4, "highest_NQR_line_MHz": 32.2}}}, "ground_state": {"method": "r²SCAN+rVV10", "program": "our DFT code", "energy_above_hull_meV_per_atom": 9, "magnetic_order_without_4f_moments": "none"}, "notes_on_the_results": {"notes": ["In 10²¹ V/m², Vzz comes out as −0.57 (asymmetry 0.00) at Ho. That isn't given as a value, since the 4f electrons are frozen as a round shell, which leaves out their own gradient.", "By Löwdin's projections, Br's p orbital along the axis of Vzz holds 1.88 electrons, and the two across it 1.81 each on average. These counts move charge from anions to cations, so they compare only between sites with like neighbours, and to about 0.03 electron. In our tests an imbalance of under 0.2 electron followed the gradient poorly."]}, "run_times": {"this_property": ["Our DFT code, r²SCAN+rVV10 single point with electric field gradients (18 atoms, 75 k-points): 10 s on 16 vCPUs (Intel Xeon).", "Our DFT code, r²SCAN+rVV10 single point (18 atoms, 75 k-points): 7 s on 16 vCPUs (AMD EPYC).", "Together these used 4.5 vCPU-minutes."]}}